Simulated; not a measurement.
{"film": "amorphous InGaZnO₄ (cooled at 270 K/ps)", "defect": "one added H", "method": "Plane-wave PAW DFT in VASP 6.6.1, with the potentials In_d, Ga_d_GW, Zn, O and H, at 450 eV, in a periodic amorphous cell of about 72 metal atoms, made self-consistent at the one k-point (¼, ¼, ¼). Each run begins with a rough one in PBEsol, which in a charged cell gives a BRMIX warning, as it starts from neutral atoms. Every run is a single point at a structure that r²SCAN relaxed in our DFT code, in a cell that a learned potential had quenched. A defect's structure is a minimum from a search about one site. It needn't be the lowest there, nor its charge the stable one. The cell has one defect for about 100 O, and a uniform background cancels any charge. Its O are matched to the perfect film's by the least movement, which also names any vacant site, and a distance from the defect is from the nearest of that site and its H. r²SCAN and LAK are meta-GGAs, and HSE06 is a screened hybrid. A shift is a core electron's binding energy, as XPS sees it, less its element's mean in the perfect cell. An initial-state shift has no hole, and is that of the depth of r²SCAN's 1s level, for the metals too. A shift with the hole comes from the cost in total energy of taking an electron from one atom's O 1s, In 3d, Ga 2p or Zn 2p shell and out of the cell, while the valence electrons relax, without spin, and the atoms and the other core electrons are held. That cost less the 1s level's depth is set against its mean over eight O, or two atoms of that metal, drawn at random from the perfect cell, and the difference is added to the initial-state shift. A defect's cell is aligned with the perfect one on the levels of the half of the atoms that lie furthest from the defect. The atoms described are any hydroxyl's O, the nearest metal to any H on metal and, where electrons are trapped, the nearby metal or pair of metals whose spheres gain most s electrons in r²SCAN. Beside an H, those must also match the metals that hold the electrons in our DFT code. If that leaves no O or no metal, the most changed one is added, which is that within 4 Å whose 1s level the defect moves most, up or down. In, Ga and Zn count as bonded to O within 2.65, 2.35 and 2.5 Å, and to H within 2.45, 2.2 and 2.25, and H to O within 1.3.", "film's_making": "The film is modelled by 8 cubic, periodic and stoichiometric cells of 168 atoms, with no surface and no hydrogen of their own. A learned potential cooled each from a melt, at 270 K/ps from 1,900 to 700 K, at no pressure. r²SCAN relaxed the cells to zero pressure, though a cube keeps a shear stress of about 1 GPa, and aged them: it put a vacancy (neutral, and +2) or a proton at each O, or a hydride beside each metal atom, relaxed, undid that and relaxed again, and kept any form that was over 0.04 eV lower with no O–O or metal–metal bond. A wider search can still find lower ones. A sputtered or ALD film isn't made so, and its structure may differ.", "known_errors": "An initial-state shift can have the wrong sign beside a defect: in our first 450 or so defects, r²SCAN's hole added 0.4 to 1.0 eV at a hydroxyl, and took 0.3 to 1.0 eV from a metal with trapped electrons, 0.2 ± 0.1 from a hydride's metal and 0.1 ± 0.2 from an O beside a vacancy. Beside a charged defect that was alone, with no free carriers, the shifts would be roughly 0.2 eV higher for each positive charge and lower for each negative one, which can be 100% of them, and that isn't added. The few drawn atoms leave the zero of the shifts with a hole unsure by about 0.04 eV, or 8% of a shift of 0.5 eV. In five defects' cells, a cutoff of 600 eV or four k-points moved r²SCAN's shifts by at most 0.01 eV, or 2% of their mean size. Between gases, such shifts were within about 5% of those of PySCF with all electrons, though each metal had only two or three gases. No larger cell was tried, and no second code has repeated a film.", "lab_check": "Against hydroxyls' measured O 1s shifts in eight crystalline hydroxides and oxyhydroxides, r²SCAN's were 14% (0.16 eV) off on average, mostly too small, which passes our bar of 25%. LAK's and HSE06's were 12% off. In amorphous InGaZnO₄, ZnGa₂O₄ and ZnAl₂O₄, seven separations of O 1s from a metal's line, less the same in that metal's own oxide, were 92% (0.23 eV) off in r²SCAN, which misses that bar, though the sources themselves scatter by 0.1 to 0.3 eV. The shifts of metal–metal bonds in GaSe and InSe had the right sign and were 33% too small, but are too few for a test. No shift at a vacancy or a hydride was checked.", "series": "XPS shifts: added H atoms in amorphous InGaZnO₄ (cooled at 270 K/ps)", "cell": {"name": "cell 8, site 156", "atoms_with_no_defect": "In24 Ga24 Zn24 O96", "side_Å": 12.96, "film's_density_g/cm³": 5.75}, "charge": "+1", "hydrogen_is": "a hydroxyl", "atoms_within_4_Å_of_the_defect_or_described_below,_by_their_numbers_in_this_cell,_xyz_in_Å": "H 168: 0.00 0.00 0.00; O 140: 0.18 -0.44 -0.84; Ga 35: 1.21 0.71 -2.01; Zn 67: -1.55 -0.95 -1.70; Ga 45: 2.13 -1.60 -0.50; O 165: 1.47 -1.97 1.18; O 106: -1.75 -0.99 2.01; O 160: 2.70 0.13 -1.09; O 127: -2.76 0.97 0.05; O 142: 1.30 2.58 1.10; O 110: 0.52 2.37 -2.07; Ga 36: -3.22 -0.66 0.88; O 166: -2.81 -1.85 -0.55; In 5: -0.79 0.29 3.33; O 156: -1.52 0.32 -3.12; Zn 53: 0.98 3.40 -0.55; O 84: 1.56 -2.83 -1.77; O 146: -1.39 2.18 2.65; Ga 33: -0.92 -2.58 2.66; Zn 64: 2.26 -1.41 2.84; O 103: 1.13 0.15 -3.73; Zn 56: -2.78 2.44 1.40", "atoms": [{"line": "O 1s of atom 140", "is": "a hydroxyl's O", "neighbours_(and_how_many_O_each_metal_has)": "Ga at 1.93 Å (4 O), Zn at 2.00 Å (4 O), Ga at 2.29 Å (5 O); H at 0.968 Å", "from_the_defect_Å": 0.97, "in_the_perfect_film": "Ga at 1.83 Å (4 O), Zn at 1.89 Å (4 O), Ga at 1.92 Å (5 O)", "moved_from_there_Å": 0.3, "initial-state_shift_in_r²SCAN_eV": 1.4, "of_which_the_change_from_the_perfect_film_eV": 1.99, "shift_with_the_hole_eV": {"r²SCAN": 2.48, "LAK": 2.58, "HSE06": 2.49}}, {"line": "Ga 2p of atom 35", "is": "the most changed metal within 4 Å", "neighbours": "O at 1.81, 1.82, 1.84 and 1.93 Å; nearest metal Ga at 2.90 Å", "from_the_defect_Å": 2.45, "in_the_perfect_film": "O at 1.83, 1.83, 1.85 and 1.86 Å; nearest metal Ga at 2.79 Å", "moved_from_there_Å": 0.05, "initial-state_shift_in_r²SCAN_eV": 0.47, "of_which_the_change_from_the_perfect_film_eV": 0.69, "shift_with_the_hole_eV": {"r²SCAN": 0.54, "LAK": 0.56, "HSE06": 0.56}}], "other_atoms_within_4_Å": {"columns": "the atom (and its neighbours), its distance from the defect in Å, its initial-state shift in r²SCAN, and the change in that from the perfect film, in eV", "rows": ["Zn 67 (4 O) 2.49 -0.08 0.45", "Ga 45 (5 O) 2.71 0.13 0.41", "O 165 (GaZn2) 2.73 0.11 0.24", "O 106 (InGa2) 2.84 0.42 0.15", "O 160 (InGa2) 2.91 0.64 0.57", "O 127 (Ga2Zn) 2.93 0.04 0.12", "O 142 (In2Zn) 3.09 -0.22 0.11", "O 110 (InGaZn) 3.19 0.30 0.24", "Ga 36 (4 O) 3.40 0.17 0.10", "O 166 (Ga2Zn2) 3.41 0.94 0.12", "In 5 (5 O) 3.44 -0.16 0.03", "O 156 (In2Zn2) 3.48 -0.53 0.16", "Zn 53 (4 O) 3.58 0.07 0.12", "O 84 (Ga2Zn, was Ga2Zn2) 3.69 0.01 0.15", "O 146 (In2Zn) 3.70 -0.37 0.03", "Ga 33 (4 O) 3.82 0.65 0.04", "Zn 64 (4 O) 3.90 0.52 -0.01", "O 103 (InGa2) 3.90 0.21 0.18", "Zn 56 (4 O) 3.96 -0.68 0.04"]}, "initial-state_shifts_in_r²SCAN_of_the_cell's_95_O_other_than_a_hydroxyl's": {"mean_change_from_the_perfect_film_of_the_11_within_4_Å_eV": 0.19, "greatest_eV": {"here": 0.96, "at_the_same_sites_in_the_perfect_film": 0.92}, "number_over_+0.8_eV": {"here": 5, "at_the_same_sites_in_the_perfect_film": 5}}, "rough_addition_to_the_shifts_beside_the_defect_if_it_were_alone,_with_no_background_or_free_carriers,_as_a_point_charge_in_the_film's_calculated_static_permittivity_eV": 0.21, "mean_seconds_for_one_hole_on_16_vCPUs,_with_the_last_two_starting_from_r²SCAN's_orbitals": {"the start in PBEsol": 290, "r²SCAN": 524, "LAK": 591, "HSE06": 2896}, "run_times": ["r²SCAN ground state, with core levels and field gradients, in VASP, 2 runs (168 to 169 atoms): 705 to 765 s each on 16 vCPUs (AMD EPYC, Intel Xeon).", "single points with a core hole in r²SCAN, then LAK, then HSE06, in VASP, 2 runs (169 atoms): 3,909 to 4,696 s each on 16 vCPUs (Intel Xeon).", "LAK ground state, with core levels and field gradients, in VASP (169 atoms): 1,112 s on 16 vCPUs (AMD EPYC).", "HSE06 ground state, with core levels and field gradients, in VASP (169 atoms): 3,800 s on 16 vCPUs (AMD EPYC)."]}